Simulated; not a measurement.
{"formula": "CaMn4Al8", "space_group": "I4/mmm", "property": "a calculation that gave no result", "of": {"calculation": "magnetocrystalline anisotropy", "settings": {"functional": "r2SCAN", "self-consistent": false}}, "method": {"name": "magnetocrystalline anisotropy, for the crystal as relaxed in r²SCAN", "program": "dft"}, "notes": ["The remaining notes are on the crystal's structure and ground state.", "r²SCAN can give a metal moments that are too large, or that the real one lacks, and can choose the wrong order."], "caution": "The crystal's structure or ground state is in some doubt; see the notes after the results.", "structure": {"cell": {"a": 8.929, "c": 5.205}, "sites": [["Ca", "2a", 0, 0, 0], ["Mn", "8f", 0.25, 0.25, 0.25], ["Al", "8i", 0.3432, 0, 0], ["Al", "8j", 0.2719, 0.5, 0]], "relaxed_in": "r²SCAN", "starting_structure": "a calculated one from the Materials Project"}, "ground_state": {"method": "r²SCAN", "program": "dft", "energy_above_hull_meV_per_atom": 16, "magnetic_order": "antiferromagnetic"}, "notes_on_the_results": {"notes": ["The anisotropy is not settled, since the spins' response to spin–orbit coupling comes out unstable. An unstable response may be the method's fault, or the calculated collinear order may be no minimum.", "The remaining notes are on the crystal's structure and ground state.", "A non-collinear magnetic order, of which none was calculated, is likely to be lower.", "In its magnetic order, a distortion strains the crystal by up to 0.3% and shifts atoms by up to 0.05 Å, which is averaged out in the structure that is given."]}, "run_times": {"this_calculation": ["r²SCAN single point with force-theorem magnetic anisotropy, stopped by an error, 3 runs (26 atoms, 147 k-points, spin-polarised): 4.8 to 11 min each on 16 vCPUs, summing to 22 min."]}}